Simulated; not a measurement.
{"formula": "InPO4·H2O", "space_group": "P-1", "property": "elastic stiffness", "method": {"name": "r²SCAN, from the stresses under strains of about 1% with the atoms relaxed, at 0 K", "program": "dft", "known_error": "In our tests of r²SCAN on semiconductors and insulators without moments, the bulk modulus was typically 6% from the measured one (167 crystals), and the shear modulus 4%, mostly too high (57)."}, "notes": ["The constants are the independent ones, in Voigt's notation, with x along a and y in the plane of a and b.", "The first three moduli are a polycrystal's, as Hill's means of Reuss's and Voigt's bounds, and they give the sound speeds and the Debye temperature. The hydrostatic bulk modulus is a single crystal's, in the limit of zero pressure. The minimum conductivity is Cahill's estimate of what vibrations alone would carry in the same solid fully disordered, at high temperature, and isn't the crystal's.", "An elastically stable crystal can still have unstable vibrations.", "The remaining notes are on the crystal's structure and ground state.", "The gap in r²SCAN is typically 20 to 30% too narrow, by our tests."], "structure": {"cell": {"a": 5.453, "b": 5.531, "c": 6.563, "alpha": 97.44, "beta": 94.6, "gamma": 107.34}, "sites": [["In", "2i", 0.1404, 0.232, 0.2204], ["H", "2i", 0.4072, 0.8532, 0.2537], ["H", "2i", 0.4161, 0.8735, 0.7868], ["P", "2i", 0.2316, 0.3762, 0.7447], ["O", "2i", 0.0839, 0.271, 0.5307], ["O", "2i", 0.1392, 0.1604, 0.8816], ["O", "2i", 0.1714, 0.618, 0.8413], ["O", "2i", 0.4232, 0.0365, 0.2651], ["O", "2i", 0.4733, 0.5645, 0.2507]], "relaxed_in": "r²SCAN", "starting_structure": "a measured one from the Crystallography Open Database"}, "values": {"bulk_modulus_GPa": 64.7, "shear_modulus_GPa": 43.1, "young_modulus_GPa": 106, "poisson_ratio": 0.23, "elastically_stable": true, "elastic_constants_GPa": {"C11": 116, "C12": 46.7, "C13": 5.7, "C22": 174, "C23": 36.6, "C33": 155, "C44": 32.0, "C55": 28.6, "C66": 56.2, "C14": -5.3, "C15": -5.8, "C16": -9.5, "C24": 3.1, "C25": -2.0, "C26": 8.5, "C34": -17.4, "C35": -10.9, "C36": -1.2, "C45": 0.3, "C46": 0.3, "C56": -2.9}, "density_g_per_cm3": 4.07, "hydrostatic_bulk_modulus_GPa": 60.2, "bulk_modulus_bounds_GPa": [60.2, 69.3], "shear_modulus_bounds_GPa": [39.0, 47.1], "universal_anisotropy_index": 1.2, "bulk_over_shear_modulus": 1.5, "young_moduli_along_x_y_z_GPa": [97.7, 142, 133], "linear_compressibilities_along_x_y_z_per_TPa": [7.99, 2.14, 6.46], "longitudinal_sound_speed_km_per_s": 5.48, "transverse_sound_speed_km_per_s": 3.25, "mean_sound_speed_km_per_s": 3.6, "debye_temperature_K": 492, "minimum_lattice_thermal_conductivity_W_per_m_K": 1.4}, "measured": ["Measured: density 4.088 g/cm³ (triclinic, calculated from X-ray cell)."], "ground_state": {"method": "r²SCAN", "program": "dft", "energy_above_hull_meV_per_atom": 0, "magnetic_order": "none"}, "run_times": {"this_property": ["r²SCAN relaxation in a fixed cell for the elastic constants, 13 runs (18 atoms, 120 k-points): from 9 s (2 steps) to 33 s (7 steps) on 16 vCPUs (AMD EPYC), summing to 4.5 min."]}}